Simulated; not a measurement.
{"formula": "Ca4As3", "space_group": "Pbam", "property": "point defect", "of": {"defect": "O on As's site", "site": ["As", "4g", 0.1394, 0.8571, 0]}, "method": {"name": "HSE06 supercell at one k-point, with the atoms held where r²SCAN+rVV10 left them after a search in PBEsol, and corrected for its size", "program": "VASP 6.6.1, with our DFT code for the band gap and the permittivities, and pydefect 0.10.1 for the correction"}, "notes": ["Only the nearest neighbours are listed, so longer bonds may be left out."], "caution": "The crystal's structure or ground state is in some doubt; see the notes after the results.", "values": {"host_band_gap_eV": 1.13, "stable_charges": [1, 0], "further_charges_may_be_stable": true, "transition_levels": [{"charges": "+1/0", "above_valence_band_eV": 1.08, "below_conduction_band_eV": 0.05}]}, "structure": {"cell": {"a": 11.48, "b": 12.018, "c": 10.346}, "sites": [["Ca", "4e", 0, 0, 0.1852], ["Ca", "4g", 0.1014, 0.2929, 0], ["Ca", "4g", 0.2261, 0.5766, 0], ["Ca", "4h", 0.1247, 0.1365, 0.5], ["Ca", "8i", 0.0938, 0.7357, 0.2725], ["Ca", "8i", 0.1762, 0.4338, 0.3235], ["As", "4f", 0, 0.5, 0.1218], ["As", "4g", 0.1394, 0.8571, 0], ["As", "4h", 0.0388, 0.5975, 0.5], ["As", "4h", 0.1354, 0.8864, 0.5], ["As", "8i", 0.1631, 0.1763, 0.2335]], "relaxed_in": "r²SCAN+rVV10", "starting_structure": "a measured one from the Crystallography Open Database"}, "ground_state": {"method": "r²SCAN+rVV10", "program": "our DFT code", "energy_above_hull_meV_per_atom": 0, "magnetic_order": "none"}, "notes_on_the_results": {"notes": ["Charges from +1 to −1 were calculated, in a supercell of 56 atoms whose images lie 10.3 Å apart. There, at one mean-value k-point, away from Γ, VASP relaxed 15 defect structures with PBEsol, and then, with r²SCAN+rVV10, the best at each charge that the defect held. A relaxation stops, often at its first step in the second functional, once it is predicted to gain under 4 meV more in the first or 8 meV in the second, and that gain is counted. One that runs out of steps may have up to 50 meV left. The size correction (after Kumagai and Oba) uses a static permittivity of 18 to 24 by axis. Of three sites it is on the one that is lowest at a charge of +1, by 0.05 and 0.94 eV in PBEsol. Its other charges were started only there, and on another site its levels may differ. Of the five sites that As has, only three were calculated.", "VASP then ran HSE06 on four of the defect's structures and on the perfect cell, with the atoms held. Those are the states that were stable in r²SCAN or might become so, and the hybrid hasn't tested any other charge. The valence-band top is the perfect cell's highest level, moved by r²SCAN's step from its k-point to the true top, and the gap of 1.1 eV is HSE06's by our DFT code.", "As the Fermi level rises through the gap, the defect's charge goes from +1 to 0. (+1/0) lies 1.08 eV above the valence-band top and 0.05 eV below the conduction-band bottom. No negative state was found to be stable in the gap (but no starting structure put a second electron into the first one's distortion).", "Counting from the valence-band top, the study from r²SCAN+rVV10's energies, in the same gap, has (+1/0) at 0.90 eV. That study's energy at a charge of 0 isn't plain r²SCAN's, whose self-interaction tends to spread a carrier. The trapped electron's energy is taken from its orbital, as calculated in the same structure without that carrier.", "At a charge of +1, it has 5 Ca at 2.25 to 3.31 Å, where As had 8 Ca at 3.03 to 3.52 Å (of which 4 Ca are now 4.58 to 5.02 Å away), and lies 1.7 Å off the site. At a charge of 0, with one unpaired electron and 70% of the atoms' spin on two As, it has 4 Ca at 2.25 to 2.35 Å, where As had 8 Ca at 3.03 to 3.52 Å (of which 5 Ca are now 3.44 to 5.01 Å away), and lies 1.6 Å off the site.", "The remaining notes are on the crystal's structure and ground state.", "An estimate puts this formula's other structure higher. It rests on a stored DFT result in ABINIT's r²SCAN, shifted by a fit to the scale of our DFT code's r²SCAN+rVV10. Only the shift depends on a structure that a learned potential relaxed.", "At its size, the gap in r²SCAN+rVV10 is typically 20 to 40% too narrow, by our tests, and can be under half the real one."], "on_the_method": {"known_error": "Twenty donors' levels were 0.13 eV from measured ones on average, but the eight deeper than 0.1 eV were 0.3 off and the worst 1.2."}}, "run_times": {"this_property": ["Our DFT code, r²SCAN single point (56 atoms, 8 k-points): 45 s on 4 vCPUs (AMD EPYC).", "Our DFT code, r²SCAN single point (56 atoms, 36 k-points): 40 s on 16 vCPUs (AMD EPYC).", "Our DFT code, r²SCAN single point with band energies, 2 runs (56 atoms, 3×3×3 k-mesh): 30 s (bands at 8 k-points) and 70 s (bands at 42 k-points) on 16 vCPUs (AMD EPYC).", "Our DFT code, r²SCAN single point with band energies (56 atoms, 3×3×3 k-mesh, bands at 4 k-points): 80 s on 4 vCPUs (Intel Xeon 6975P-C).", "Our DFT code, HSE06 single point with band energies (56 atoms, 4 k-points, bands at 1 k-point): 35 min on 32 vCPUs (Intel Xeon).", "Our DFT code, r²SCAN DFPT Γ-point phonons, permittivity and Born charges with their ground state (56 atoms, 3×3×3 k-mesh, further k-points of its own for the field's response): 28 s on one H100 GPU.", "pydefect, finite-size charge corrections, 27 runs: 2 to 5 s each on 4 vCPUs, summing to 70 s.", "Its runs, timed or not, include those on the perfect crystal, and the semilocal search for the defect's structures."]}}